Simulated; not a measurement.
{"formula": "NpOCl2", "space_group": "Immm", "property": "Bader charges", "method": {"name": "r²SCAN+rVV10, with Bader's analysis of the density", "program": "our DFT code", "known_error": "In our tests on over 100 crystals, our DFT code's and VASP's mean charges of an element differed by 0.01 e in the median, and by about 0.3 e at most, in perchlorates, where our DFT code's match a calculation with all the electrons."}, "notes": ["A Bader charge is not an oxidation state: in a salt it's usually smaller, and in an alloy it also counts how the atoms share the space.", "Our own script averages the atoms' charges, and gives any maximum of the density on a bond between two like atoms of a non-metal or metalloid to those atoms.", "The values leave out spin–orbit coupling.", "The remaining notes are on the crystal's structure and ground state.", "A partly filled 5f shell has several states in r²SCAN, and a calculation can end in one that is up to 0.1 eV per atom above the lowest, with another gap and another ranking of the magnetic orders. An order of the 5f electrons can distort a crystal far more here than it really does: in our tests it strained a cubic one by 3.5%.", "The ground state's moments on neptunium are the spins alone, without the orbital moments that spin–orbit coupling brings. The real moments on neptunium, and their order, may be quite different, or they may vanish.", "r²SCAN puts the filled 5f levels of neptunium too high and the empty ones too low, so the real gap may be much wider than r²SCAN's, as it was by 1.5 to 2 eV in our tests of three dioxides.", "With spin–orbit coupling a gap in r²SCAN+rVV10 is usually too narrow, so it needn't be nearer the real one than the gap without.", "r²SCAN+rVV10 can choose the wrong magnetic order, or give one to a crystal that really has none."], "caution": "The crystal's structure or ground state is in some doubt; see the notes after the results.", "values": {"mean_charges_e": {"Np": 2.44, "O": -1.11, "Cl": -0.67}, "mean_basin_volumes_Å3": {"Np": 18.4, "O": 17.0, "Cl": 29.9}}, "structure": {"cell": {"a": 4.12, "b": 4.237, "c": 10.906}, "sites": [["Np", "2a", 0, 0, 0], ["O", "2b", 0, 0.5, 0.5], ["Cl", "4j", 0.5, 0, 0.3408]], "relaxed_in": "r²SCAN+rVV10", "starting_structure": "a calculated one from the Open Quantum Materials Database"}, "ground_state": {"method": "r²SCAN+rVV10", "program": "our DFT code", "energy_above_hull_meV_per_atom": 70, "magnetic_order": "antiferromagnetic", "kind_of_order_is_decided_in_this_method": false}, "notes_on_the_results": {"notes": ["The remaining notes are on the crystal's structure and ground state.", "The crystal's relaxation began in space group C2/m with 4 atoms in the primitive cell, and ended within 0.03 Å of the higher symmetry of space group Immm.", "The crystal lies 70 meV per atom above another structure of this formula, one built by analogy with a form of PaOCl₂, in space group Pbam.", "Its orders lie further apart than couplings of spins could put them, mostly by their fillings of the 5f orbitals, so the order is in doubt."]}, "run_times": {"this_property": ["Our DFT code, r²SCAN+rVV10 single point with Bader charges (8 atoms, 216 k-points, spin-polarised): 42 s on 16 vCPUs (AMD EPYC)."]}}